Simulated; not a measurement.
{"what": "the F 1s, Si 2p and O 1s XPS lines at a defect", "defect": "a dangling bond on Si, backed by two Si and one Ge", "passivant": "F", "place": "0.9 Å into the Si₀.₇₅Ge₀.₂₅ from interface 2, strained Si₀.₇₅Ge₀.₂₅(110) under SiO₂", "stack": "SiO₂ on strained Si₀.₇₅Ge₀.₂₅(110)", "series": ["XPS lines: F on the dangling bonds in a stack of SiO₂ on strained Si₀.₇₅Ge₀.₂₅(110)"], "model": "The clean cell has 231 atoms and is 10.9 × 11.5 Å in the plane. It repeats 19 Å of Si₀.₇₅Ge₀.₂₅ and 12 Å of amorphous SiO₂, with no vacuum. In the plane the Si₀.₇₅Ge₀.₂₅ has r²SCAN's lattice constant of Si (a = 5.444 Å). The alloy has its share of Ge in each plane, at random, but its atoms that bond to the film's anions are all Si, and so are those that bear H. Its band edges are those of a 16-atom cell, which in r²SCAN lay within 0.06 eV (about 10% of the gap) of the mean of six random 64-atom ones. The film is one small, fully bonded network of about 2.3 g/cm³, which stands in for the glass. The channel's atoms with one, two and three bonds to O number 10, 1 and 0 at interface 1, and 10, 0 and 0 at interface 2. The cell has the bonds of a model of SiO₂ on Si(110). That is one of 48 networks that were annealed by switching bonds under a model of springs, with six H atoms on chosen sorts of site. The learned potential PET-MAD relaxed the lowest, and r²SCAN chose among eight for a low energy, a clean gap, a small field in the channel and a usual density. The cell was aged until 47 anneals and pushes with PET-MAD proposed nothing that r²SCAN put 0.01 eV lower. r²SCAN then relaxed its atoms and its period. A real interface has many local structures, and this is only one.", "method": "XPS binding energies by ΔSCF in VASP 6.6.1, with plane waves to 420 eV and PAW potentials, in the screened hybrid HSE06, the meta-GGA r²SCAN and the GGA PBEsol, each self-consistent. A binding energy is the total energy with one core electron taken from one atom, less the ground state's, with the atoms held. The valence electrons relax about the hole. The hole is spherical and has no spin, and the other core electrons are frozen, so there are no multiplets, spin–orbit splittings, satellites or widths. The structures were relaxed beforehand in our DFT code's HSE06. The runs have the one k-point (¼, ¼, ¼). The electron leaves the cell, and the hole's periodic images are removed by this study's own solution of Komsa and Pasquarello's model, with the layers' calculated optical permittivities. That leaves a lone hole at its nearest interface, with the thick layer on each side going on for ever, and with any layer of under 8.5 Å between them as it is. No layer has free carriers. The defect has the lowest form that a search found near its site, from starts that were built by rule or proposed by learned potentials. It's named as it was built, and its bonds show what it became. Only a few of the added and near atoms have a hole. Most near ones were picked for a bond to an added atom or for the largest change of their potential in our DFT code, so they aren't typical. Each charge has the spin that a search for lower electronic states found in our DFT code, and keeps it with the hole. Of the charges that stayed at the defect, those given are up to three that HSE06 has lowest as the Fermi level crosses the gap of Si₀.₇₅Ge₀.₂₅, with the one at its top, and the neutral one of a bare O vacancy. None under −4 was tried, and those over +4 only for some impurities and added protons. The defect's own images are removed by that model too, with static permittivities, and its cell is lined up with the clean stack at the far atoms. The PAW files are F, Ge_d_GW, H, O and Si_GW. VASP's warning from BRMIX comes once, as a charged cell's run starts from neutral atoms' densities, and is harmless there. Where mixing didn't settle, a run went on by direct minimisation, and any error from FEXCP is that first try's.", "known_errors": "Against measurements, this study's HSE06 values (r²SCAN's at metals) were off on average by 0.32 eV (28.4%) in 55 shifts of atoms at interfaces or defects (with the right sign in 50 of the 51 of 0.3 eV or more), 0.33 eV (12.1%) in 16 shifts between layers (with the right sign in 16 of the 16 of 0.3 eV or more) and 0.42 eV (42% of a typical shift of 1 eV) in 38 lines counted from another element's or from a metal's Fermi level. Our marks are 25% with nine right signs in ten for each of the first two groups, and 0.5 eV for the third. By those, the first misses. Without GeO₂'s values, whose miss led us to change Ge's PAW file, the first group was 0.29 eV (26.6%) off, and the first misses. 49 more measured values have no calculated one. A measured peak's assignment to a bonding is itself often inferred, and some were measured on another shell, as Ga's and Ge's 3d. Of the shifts in the first two groups, Si's 36 were 0.20 eV (10.8%) off; O's 12 were 0.50 eV (32.1%) off. As a test of the frozen core, HSE06's shifts between gas molecules were set against all-electron ΔSCF in PySCF: F 1s was, on average over 9 shifts, 0.05 eV (3%) off, mostly too large; Si 2p was, on average over 5 shifts, 0.26 eV (12%) too large; O 1s was, on average over 15 shifts, 0.02 eV (1%) off. In r²SCAN, a cell of twice the area moved six shifts in three clean stacks by up to 0.04 eV (4% of a shift of 1 eV), and a 4 × 4 mesh of k-points by up to 0.01. A shift between two layers includes this model's interface dipole. Its error can only be judged from the band offsets, which have the functional's own error too. Over this study's defects the size checks average 0.02, 0.03 and 0.07 eV at charges 0, ±1 and ±2 (about 9, 3 and 6% of the initial-state changes), though far-reaching forms have none. At ±3 and ±4, where few have one, the correction for the defect's images averages 0.4 eV (25%). No higher charge has one, so those are the least sure. ", "conventions": "A shift is positive where the binding energy is higher, and counts from a layer's mean line in the clean stack: Si 2p from that of the Si₀.₇₅Ge₀.₂₅ and O 1s from that of the amorphous SiO₂. A mean line is that of the layer's regular inner atoms, with their mean initial state and the mean screening of up to three of them. A shift's initial-state part is that of the core's Kohn–Sham level in the ground state, and its final-state part is the rest, which comes from how the hole is screened. Each binding energy is calculated as a difference from the same line in a gas, and put on an absolute scale by the measured F 1s at 694.23 eV in HF (as given in Huang, J. Chem. Theory Comput., 20, 7990, 2024), Si 2p at 107.3 eV in SiH₄ (as given in Ozaki, arXiv:1607.05544, 2016) and O 1s at 539.9 eV in H₂O (as given in Huang, J. Chem. Theory Comput., 20, 7990, 2024). A shift uses no measured value. The valence edge of Si₀.₇₅Ge₀.₂₅ is its bulk's, at the layer's middle in the clean stack, in each functional's own bands, and a crystal's includes spin–orbit coupling. Its distance from this cell's last filled level is our DFT code's, with r²SCAN's for PBEsol. A measurement from the Fermi level is higher by that level's height over the edge. An IAO charge is an atom's charge in our DFT code's intrinsic atomic orbitals, in HSE06, without the hole. Atoms keep their numbers in the clean stack. A depth counts from the plane that divides two layers, which an interface's own atoms can lie on either side of. Both interfaces are strained Si₀.₇₅Ge₀.₂₅(110) under SiO₂. Added atoms follow the last. A change is an atom's binding energy with the defect, less its own in the clean stack. Places in Å count from the defect's centre, with z across the layers.", "mean_lines_of_the_clean_stack": [{"line": "Si 2p", "layer": "Si₀.₇₅Ge₀.₂₅", "inner_atoms": 54, "of_which_a_hole_counts_in_the_mean": 1, "shift_eV": "the zero", "Si 2p binding energy from the valence edge of Si₀.₇₅Ge₀.₂₅, eV": {"HSE06": 99.41, "r²SCAN": 99.53, "PBEsol": 99.83}, "standard_deviation_of_their_initial_state_shifts_in_PBEsol_eV": 0.06, "slope_of_the_layer's_initial_state_shifts_along_z_in_PBEsol_eV_per_nm": 0.01, "part of the line that is screening by the other layers, in the continuum model, eV": 0.02}, {"line": "Si 2p", "layer": "amorphous SiO₂", "inner_atoms": 17, "of_which_a_hole_counts_in_the_mean": 3, "shift_eV": {"HSE06": 3.91, "r²SCAN": 4.02, "PBEsol": 3.64}, "Si 2p binding energy from the valence edge of Si₀.₇₅Ge₀.₂₅, eV": {"HSE06": 103.31, "r²SCAN": 103.55, "PBEsol": 103.47}, "standard_deviation_of_their_initial_state_shifts_in_PBEsol_eV": 0.13, "slope_of_the_layer's_initial_state_shifts_along_z_in_PBEsol_eV_per_nm": 0.03, "part of the line that is screening by the other layers, in the continuum model, eV": -0.26}, {"line": "O 1s", "layer": "amorphous SiO₂", "inner_atoms": 34, "of_which_a_hole_counts_in_the_mean": 3, "shift_eV": "the zero", "O 1s binding energy from the valence edge of Si₀.₇₅Ge₀.₂₅, eV": {"HSE06": 532.33, "r²SCAN": 532.63, "PBEsol": 532.78}, "standard_deviation_of_their_initial_state_shifts_in_PBEsol_eV": 0.12, "slope_of_the_layer's_initial_state_shifts_along_z_in_PBEsol_eV_per_nm": 0.03, "part of the line that is screening by the other layers, in the continuum model, eV": -0.22}], "the_same_atoms_in_the_clean_stack": [{"atom": "Si2", "place": "0.9 Å into the Si₀.₇₅Ge₀.₂₅ from interface 2", "bonds_angstrom": {"H125": 1.482, "Si10": 2.336, "Si5": 2.343, "Ge24": 2.352}, "iao_charge": 0.0, "Si 2p shift, eV": {"HSE06": -0.24, "r²SCAN": -0.22, "PBEsol": -0.25}, "parts_of_PBEsol's_shift_eV": {"initial_state": -0.56, "final_state": 0.31}}, {"atom": "O174", "place": "0.6 Å into the amorphous SiO₂ from interface 2", "bonds_angstrom": {"Si144": 1.621, "Si7": 1.659}, "bond_angles_degrees": [144], "iao_charge": -0.9, "O 1s shift, eV": {"HSE06": -0.93, "r²SCAN": -0.95, "PBEsol": -0.94}, "parts_of_PBEsol's_shift_eV": {"initial_state": 0.12, "final_state": -1.06}}], "with_the_defect": [{"charge": "0", "net_spin_moment_mu_B": 0, "Fermi levels at which our DFT code's HSE06 has it lowest of the charges that stayed at the defect, in eV over the valence edge of Si₀.₇₅Ge₀.₂₅ where that layer comes nearest, in a gap of 0.9 eV": [0.0, 0.9], "place": "0.3 Å into the Si₀.₇₅Ge₀.₂₅ from interface 2", "new_bonds_angstrom": {"Si2–F232": 1.61}, "atoms_with_a_hole": [{"atom": "F232", "which": "added", "place": "0.3 Å into the amorphous SiO₂ from interface 2", "bonds_angstrom": {"Si2": 1.615}, "iao_charge": -0.54, "F 1s binding energy from the valence edge of Si₀.₇₅Ge₀.₂₅, eV": {"HSE06": 684.83, "r²SCAN": 685.2, "PBEsol": 685.25}}, {"atom": "Si2", "which": "bonded to the added F", "place": "0.9 Å into the Si₀.₇₅Ge₀.₂₅ from interface 2", "bonds_angstrom": {"F232": 1.615, "Si10": 2.336, "Si5": 2.345, "Ge24": 2.347}, "iao_charge": 0.53, "Si 2p shift, eV": {"HSE06": 0.79, "r²SCAN": 0.79, "PBEsol": 0.67}, "parts_of_PBEsol's_shift_eV": {"initial_state": 0.27, "final_state": 0.4}, "change_eV": {"HSE06": 1.03, "r²SCAN": 1.01, "PBEsol": 0.93}, "parts_of_PBEsol's_change_eV": {"initial_state": 0.83, "final_state": 0.1}}, {"atom": "O174", "which": "3.3 Å from the defect's centre", "place": "0.7 Å into the amorphous SiO₂ from interface 2", "bonds_angstrom": {"Si144": 1.618, "Si7": 1.652}, "bond_angles_degrees": [146], "iao_charge": -0.89, "O 1s shift, eV": {"HSE06": -1.01, "r²SCAN": -1.02, "PBEsol": -1.01}, "parts_of_PBEsol's_shift_eV": {"initial_state": 0.03, "final_state": -1.04}, "change_eV": {"HSE06": -0.08, "r²SCAN": -0.07, "PBEsol": -0.07}, "parts_of_PBEsol's_change_eV": {"initial_state": -0.09, "final_state": 0.02}}], "near_atoms_angstrom": {"F232": [-0.53, 0.05, -0.6], "Si2": [0.53, -0.05, 0.6], "Si10": [1.8, 1.89, 0.34], "Ge24": [-0.78, -0.07, 2.55], "Si5": [1.75, -2.04, 0.34], "O185": [1.3, -0.08, -2.68], "O173": [-2.09, -2.08, -0.65], "O198": [2.23, 1.92, -1.27], "O174": [-2.35, 2.03, -0.97], "Si153": [1.34, 1.52, -2.59], "O231": [2.24, -2.08, -1.25], "O217": [-0.15, 2.15, -2.51], "O218": [-0.12, -2.21, -2.49], "Si145": [1.39, -1.67, -2.58], "Si135": [-1.25, -3.0, -1.67], "Si144": [-1.3, 2.99, -1.74], "Si7": [-3.32, 1.86, 0.36], "Si3": [-3.29, -2.01, 0.48], "Si21": [3.32, 1.83, 2.17]}, "PBEsol's initial-state changes of the near atoms' lines, with no hole, eV": {"Si2 2p": 0.83, "Si10 2p": -0.01, "Ge24 2p": 0.0, "Si5 2p": -0.01, "O185 1s": -0.07, "O173 1s": -0.09, "O198 1s": 0.02, "O174 1s": -0.09, "Si153 2p": -0.02, "O231 1s": 0.01, "O217 1s": -0.08, "O218 1s": -0.05, "Si145 2p": -0.03, "Si135 2p": -0.02, "Si144 2p": -0.05, "Si7 2p": -0.01, "Si3 2p": -0.02, "Si21 2p": 0.03}}], "agreement_of_the_functionals_on_the_changes": {"margin": 0.1, "all methods": {"on_each_atom's_sign": {"agree": 1, "disagree": 0, "too_close_to_tell": 1}, "on_each_pair's_order": {"agree": 1, "disagree": 0}}, "r²SCAN against HSE06": {"on_each_atom's_sign": {"agree": 1, "disagree": 0, "too_close_to_tell": 1}, "on_each_pair's_order": {"agree": 1, "disagree": 0}, "mean_difference": -0.005, "mean_absolute_difference_as_percent_of_the_mean_size": 2.7, "mean_absolute_difference_in_changes_between_atoms_as_percent_of_their_mean_size": 2.7}, "PBEsol against HSE06": {"on_each_atom's_sign": {"agree": 1, "disagree": 0, "too_close_to_tell": 1}, "on_each_pair's_order": {"agree": 1, "disagree": 0}, "mean_difference": -0.045, "mean_absolute_difference_as_percent_of_the_mean_size": 9.9, "mean_absolute_difference_in_changes_between_atoms_as_percent_of_their_mean_size": 9.9}}, "median minutes for one hole on 32 CPUs, with each functional starting from the last one's orbitals": {"PBEsol": 3.8, "r²SCAN": 4.8, "HSE06": 22.1}, "run_times": ["single points of the ground state in VASP, in PBEsol, then r²SCAN, then HSE06, 2 runs (231 atoms): 2,070 to 2,427 s each on 32 vCPUs (AMD EPYC).", "single points with a core hole in VASP, in PBEsol, then r²SCAN, then HSE06, 12 runs (231 atoms): 1,481 to 2,469 s each on 32 vCPUs (AMD EPYC)."]}